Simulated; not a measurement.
{"formula": "LiNbO3", "space_group": "C2/c", "property": "large polarons", "method": {"name": "r²SCAN, by Fröhlich's model and Feynman's solution of it, from the band masses, the Born charges and the vibrations at Γ", "program": "dft", "known_error": "In our tests on six simple semiconductors and halides, the electrons' coupling lay within 20% of the value that follows from measurements in five (listed by Devreese, arXiv:cond-mat/0004497) and was half of it in CuCl (whose measured phonon we took from memory), and holes, edges of d or f bands and compounds of Pb, Bi or Po weren't tested."}, "notes": ["Masses are in electron masses, at the polar phonons' energy from each band edge, and α is the Fröhlich coupling. The model leaves out short-range forces, which can trap a carrier whatever its α.", "Here k is in the reciprocal vectors of the cell that is given.", "The remaining notes are on the crystal's structure and ground state.", "In a wide-gap oxide of Ti, V, Nb, Ta, Mo or W, the gap in r²SCAN is typically 0 to 15% below the measured edge of absorption, by our tests."], "caution": "Some of these results are doubtful; see the notes after them.", "values": {"electron_frohlich_coupling": null, "electron_polaron_binding_meV": null, "electron_polaron_mass_m_e": null, "hole_frohlich_coupling": null, "hole_polaron_binding_meV": null, "hole_polaron_mass_m_e": null, "mean_longitudinal_polar_phonon_meV": 79}, "structure": {"cell": {"a": 5.592, "b": 8.769, "c": 9.816, "beta": 93.44}, "sites": [["Li", "4e", 0, 0.1309, 0.25], ["Li", "4e", 0, 0.7483, 0.25], ["Nb", "8f", 0.2508, 0.4268, 0.0136], ["O", "8f", 0.0616, 0.0455, 0.6172], ["O", "8f", 0.079, 0.4212, 0.6007], ["O", "8f", 0.194, 0.2493, 0.1245]], "relaxed_in": "r²SCAN", "starting_structure": "a calculated one from the Materials Project"}, "ground_state": {"method": "r²SCAN", "program": "dft", "energy_above_hull_meV_per_atom": 54, "magnetic_order": "none"}, "notes_on_the_results": {"notes": ["ε∞ is 3.99 and ε₀ is 20.2, and 1/ε∞ − 1/ε₀, as a mean over directions, is 0.201. The longitudinal polar modes that screen most lie between 46 and 102 meV.", "Electrons, at the zone-boundary point k = (0.5, 0.5, 0): the conductivity mass is 3.2, and α uses ⟨√m⟩² = 5.0. Summed over the polar modes, α is 6.13, and with a mean phonon of 78 meV the length √(ħ/2mω) is 3.1 Å. The polaron is bound by 538 meV, and its mass is 160. With the band's anisotropy, the coupling is taken to add to the polaron's mass as α = 8.68 would in a round band. By direction and band, the masses run from about 1.3 to 18 or more, so one mass stands for them only roughly. The polaron's binding and mass are unsure, since so strongly coupled a carrier may well trap itself and hop, which a large polaron's model doesn't describe. None of these numbers for the electrons counts as a value, since in r²SCAN another valley at the zone-boundary point k = (0, 1, 0), or a flat stretch of the band, lies within 0.05 eV of their edge, and the model leaves that out.", "Holes, at a point near k = (0, 0.33, 0): the conductivity mass is 3.0, and α uses ⟨√m⟩² = 3.4. Summed over the polar modes, α is 4.86, and with a mean phonon of 79 meV the length √(ħ/2mω) is 3.8 Å. The polaron is bound by 414 meV, and its mass is 16. With the band's anisotropy, the coupling is taken to add to the polaron's mass as α = 5.55 would in a round band. By direction and band, the masses run from about 1.7 to 7.5 or more, so one mass stands for them only roughly. The polaron's mass is unsure, since at so strong a coupling it rises steeply with any error in α, and the carrier may trap itself. None of these numbers for the holes counts as a value, since in r²SCAN another valley at a point near k = (0.47, 0, −0.19), or a flat stretch of the band, lies within 0.05 eV of their edge, and the model leaves that out.", "The remaining notes are on the crystal's structure and ground state.", "The crystal lies 54 meV per atom above another structure of this formula, a measured one (COD 2101175) in space group R3c."]}, "run_times": {"this_property": ["r²SCAN DFPT Γ-point phonons, permittivity and Born charges with their ground state (20 atoms, 42 k-points, further k-points of its own for the field's response): 40 s on 16 vCPUs (Intel Xeon).", "r²SCAN single point with band energies, 2 runs (20 atoms, 42 k-points): 17 s (bands at 196 k-points) and 19 s (bands at 189 k-points) on 16 vCPUs (Intel Xeon).", "r²SCAN single point with band energies, 5 runs (20 atoms, 42 k-points): from 11 s (bands at 5 k-points) to 13 s (bands at 10 k-points) on 4 vCPUs (Intel Xeon), summing to 59 s.", "Together these used 24 vCPU-minutes."]}}